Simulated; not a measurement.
{"molecule": "Hf(CH2tBu)Cl3", "what": "The cross section and rate for the ionisation of trichloro(neopentyl)hafnium by electrons, with its polarisability, in the gas", "formula": "C5H11Cl3Hf", "ligands": {"CH2tBu": "neopentyl"}, "about": "Each species is calculated as one molecule in vacuum, in its lowest form found. Molecules are chosen to fill series, and some have never been made.", "series": ["The ions of M(CH2tBu)Cl3, in the gas", "The ions of HfCl3X, in the gas"], "method": {"structure": "The lowest form found of the neutral, a singlet, from starts that the learned potential OrbMol-v2 proposed. It was relaxed in ωB97X-D3(BJ), in PySCF.", "cross_section": "The binary-encounter-Bethe (BEB) model of Kim and Rudd (Phys. Rev. A 50, 3954), a formula with no fitted constant, on the binding and kinetic energies of Hartree–Fock orbitals from PySCF 2.15.1. Those are in def2-TZVP. The level with the largest share (99%) of the orbital that ωB97X-D3(BJ)'s ion lacks is moved to ωB97M-V's vertical ionisation energy, as is any that lies above that, and the others keep Hartree–Fock's energies, which are often too deep. The rates depend strongly on those levels, so they're rougher than the peak. It's the total over all the ions that a collision gives, but leaves out excitation followed by autoionisation. Orbitals of like energies are listed together. Atoms beyond Ne have that basis uncontracted, and SBKJC core potentials, after Huo and Kim (Chem. Phys. Lett. 319, 576). Ionisation from those cores is left out.", "on_G₀W₀'s_levels": "The same sum, on ωB97X-D3(BJ)'s orbitals in that basis, with their binding energies from PySCF's G₀W₀ (density-fitted, by analytic continuation), and with no level moved. Each estimates a band of the photoelectron spectrum, without spin–orbit coupling, though beyond about 20 eV a real band often breaks up into satellites. Levels that DFT puts deeper than 40 eV only keep DFT's energies, and are marked so. A level's make-up is Löwdin's, in the free atoms' orbitals.", "dipole_and_polarisability": "ωB97M-V without its VV10 term, in PySCF, with all electrons in x2c-TZVPPall and diffuse functions. The polarisability is the electronic part alone, from the dipole in small static fields."}, "checks_against_measurements": ["On 1 measured peak cross section of a transition metal's compound, BEB on Hartree–Fock's levels is off by 0.30 Å² (2.0%), but that is too few to judge. BEB on G₀W₀'s levels is off by 9.7%.", "The rates, and the cross sections away from the peak, aren't checked.", "On 23 measured first photoelectron bands of transition metals' compounds (mostly closed shells), G₀W₀ is off by a mean of 0.25 eV (2.6%) and at most 0.7 eV, which passes the limit of 5% that was set beforehand. Their deeper levels aren't checked.", "On 16 measured polarisabilities (of hydrides, halides, three metallocenes and OsO4), ωB97M-V is off by a mean of 0.31 Å³ (3.6%), which passes the limit of 6% that was set beforehand, as do its trends. It had no case like this one, so this counts as unchecked."], "vertical_ionisation_energy_eV": {"ωB97M-V": 9.72, "PBE0-D3(BJ)": 9.5, "r²SCAN-D4": 9.35, "B2GP-PLYP-D3(BJ)": 9.63}, "Hartree–Fock_orbitals_[binding_eV,kinetic_eV,electrons]": [[10.9, 34.7, 2, "moved to the ionisation energy"], [12.6, 30.1, 4], [12.8, 27.3, 4], [13.1, 25.9, 4], [13.5, 22.7, 4], [13.7, 25.5, 2], [14.2, 26.8, 8], [14.8, 24.5, 2], [15.1, 25.8, 2], [15.5, 24.9, 2], [16.6, 25.7, 2], [17.0, 24.8, 4], [20.1, 34.5, 2], [25.3, 34.7, 4], [25.7, 34.4, 2], [29.4, 15.9, 6], [30.3, 34.0, 2], [46.7, 43.0, 6], [83.4, 33.2, 2], [305.5, 435.9, 10]], "BEB_cross_section_Å²": {"10 eV": 0.0368, "12 eV": 0.314, "15 eV": 2.26, "20 eV": 8.28, "30 eV": 16.7, "50 eV": 23.7, "70 eV": 25.2, "100 eV": 24.5, "200 eV": 19.4, "500 eV": 11.3, "1000 eV": 6.81}, "its_peak": {"eV": 74, "Å²": 25.2}, "BEB_rate_coefficient_for_Maxwellian_electrons_m³_per_s": {"kT = 2 eV": {"value": 3.5e-16, "with_the_methods'_highest_and_lowest_ionisation_energies": [3.5e-16, 3.8e-16]}, "kT = 3 eV": {"value": 3.6e-15, "with_the_methods'_highest_and_lowest_ionisation_energies": [3.6e-15, 3.7e-15]}, "kT = 5 eV": {"value": 2.8e-14, "with_the_methods'_highest_and_lowest_ionisation_energies": [2.8e-14, 2.9e-14]}, "kT = 10 eV": {"value": 1.6e-13, "with_the_methods'_highest_and_lowest_ionisation_energies": [1.6e-13, 1.6e-13]}}, "on_G₀W₀'s_levels": {"G₀W₀_levels_[binding_eV,kinetic_eV,electrons,make-up]": [[9.9, 35.5, 2, "68% C 2p"], [11.7, 31.6, 4, "48% C 2p, 35% Cl 3p"], [11.8, 25.4, 2, "86% Cl 3p"], [12.0, 30.0, 2, "42% C 2p, 38% Cl 3p"], [12.2, 26.0, 4, "68% Cl 3p, 22% C 2p"], [12.7, 24.0, 6, "69% Cl 3p"], [13.2, 26.6, 6, "52% Cl 3p, 20% C 2p"], [13.2, 28.2, 2, "42% C 2p, 31% H 1s"], [13.8, 25.5, 2, "58% Cl 3p"], [14.1, 25.5, 2, "46% C 2p, 25% H 1s"], [14.5, 25.2, 2, "57% C 2p, 32% H 1s"], [15.5, 25.9, 4, "66% C 2p, 26% H 1s"], [15.8, 25.2, 2, "66% C 2p, 26% H 1s"], [18.1, 35.4, 2, "40% C 2p, 30% H 1s"], [21.7, 35.6, 2, "47% C 2s, 28% H 1s"], [22.5, 35.2, 4, "47% C 2s, 33% H 1s"], [24.7, 16.1, 6, "88% Cl 3s"], [26.0, 34.1, 2, "63% C 2s"], [42.4, 43.0, 6, "98% Hf 5p", "DFT's"], [74.7, 33.6, 2, "98% Hf 5s", "DFT's"], [279.6, 435.5, 10, "99% C 1s", "DFT's"]], "BEB_cross_section_Å²": {"10 eV": 0.0141, "12 eV": 0.345, "15 eV": 3.66, "20 eV": 10.7, "30 eV": 20.1, "50 eV": 27.4, "70 eV": 28.8, "100 eV": 27.7, "200 eV": 21.6, "500 eV": 12.4, "1000 eV": 7.49}, "its_peak": {"eV": 70, "Å²": 28.8}, "BEB_rate_coefficient_for_Maxwellian_electrons_m³_per_s": {"kT = 2 eV": 5e-16, "kT = 3 eV": 4.9e-15, "kT = 5 eV": 3.6e-14, "kT = 10 eV": 2e-13}, "agreement": "Its first level, at 9.88 eV, is 2% above ωB97M-V's vertical ionisation energy. Its peak is 14% above that on Hartree–Fock's levels, and its rate at kT = 3 eV is 37% above theirs."}, "in_ωB97M-V": {"dipole_moment_D": 1.93, "mean_polarisability_Å³": 21.2}, "atoms_in_ωB97X-D3(BJ)_Å": "Hf 0.000 0.000 0.000; C -2.278 -3.298 2.141; C -2.165 -1.975 1.367; C -3.165 -0.966 1.949; C -2.495 -2.228 -0.114; C -0.730 -1.414 1.487; H -2.023 -3.153 3.203; H -3.304 -3.701 2.089; H -1.594 -4.057 1.728; H -3.119 0.001 1.423; H -2.959 -0.782 3.016; H -4.196 -1.345 1.864; H -2.489 -1.289 -0.700; H -3.503 -2.658 -0.230; H -1.775 -2.923 -0.574; H -0.541 -1.021 2.504; H 0.009 -2.236 1.350; Cl 0.631 -1.246 -1.870; Cl -1.605 1.629 -0.463; Cl 1.870 0.936 1.021", "run_times": ["ωB97X-D3(BJ) relaxations of a neutral species, with its vibrations, and its single points in four functionals and with spin–orbit coupling, and its ions at that structure, its Hartree–Fock orbitals and its dipole in small fields, in PySCF (20 atoms): 1,351 s on 16 vCPUs (AMD EPYC).", "ωB97X-D3(BJ) single points of a neutral and its cation, with the neutral's Hartree–Fock orbitals and G0W0 levels, in PySCF (20 atoms): 258 s on 16 vCPUs (Intel Xeon)."]}